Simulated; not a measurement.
{"formula": "Hf3CoGa3Ge2", "space_group": "P-62m", "property": "magnetic ground state among collinear orders", "method": {"name": "r²SCAN", "program": "dft", "known_error": "On metals of V to Ni other than oxides and halides in our tests, it told rightly whether a magnet has a net moment or is an antiferromagnet in 82 of 96, made strong magnets' net moments 14% too large on average, and gave moments to 13 of 22 that have no magnetic order. Its competing phases and elements may have used any of our builds. Put on one zero, their energies agreed within 0.13 meV per atom in nine of ten, but about one magnetic run in fifty ended in another state."}, "notes": ["The moments are spins alone, and a site's is that within a sphere whose radius is about 0.4 of its atom's shortest bond.", "The values with spin–orbit coupling rest on a further run, with no atom moved and the spins started along c. All the others leave it out.", "Moments that are too large can reverse the polarisation's sign, as they do in iron.", "r²SCAN puts the magnetic metals Cr, Fe and Co too low in energy beside many of their compounds, so one that has been made can seem unstable, most of all where that element is among its competing phases.", "In our tests r²SCAN made most magnetic metals' net moments too large, a few by over half. A weak moment can be several times too large, and even a large one may not be real."], "caution": "Some of these results are doubtful; see the notes after them.", "structure": {"cell": {"a": 6.685, "c": 3.836}, "sites": [["Hf", "3f", 0.3871, 0, 0], ["Co", "1a", 0, 0, 0], ["Ga", "3g", 0.764, 0, 0.5], ["Ge", "2d", "1/3", "2/3", 0.5]], "relaxed_in": "r²SCAN", "starting_structure": "a calculated one from the Alexandria database"}, "values": {"magnetic_order": "ferromagnetic", "kind_of_order_is_decided_in_this_method": true, "net_moment_μB_per_formula_unit": 1.45, "magnetisation_T": 0.11, "site_moments_μB": {"Hf": 0.05, "Co": 1.05}, "spin_polarisation_at_fermi_level_percent": -3, "with_spin_orbit": {"sizes_of_spin_moments_μB": {"Co": 1.01}, "net_spin_moment_μB_per_formula_unit": 1.37}, "without_it_on_the_same_k_points": {"sizes_of_spin_moments_μB": {"Co": 1.02}, "net_spin_moment_μB_per_formula_unit": 1.35}, "list_of_orders": [{"order": "parallel spins", "energy_meV_per_magnetic_atom": 0}, {"order": "spins opposed in 1/3 of the Co–Co pairs at 6.68 Å", "energy_meV_per_magnetic_atom": 7.1}, {"order": "spins opposed in 2/3 of the Co–Co pairs at 6.68 Å", "energy_meV_per_magnetic_atom": 19.4}, {"order": "no moments", "energy_meV_per_magnetic_atom": 139}]}, "ground_state": {"method": "r²SCAN", "program": "dft", "energy_above_hull_meV_per_atom": 91}, "notes_on_the_results": {"notes": ["By their coarse meshes of k-points, the list's energies can be several meV off.", "The polarisation is averaged over about 0.1 eV, and is negative since it favours the minority spin.", "This is the lowest state found from six collinear starts. The list's distances and energies, per Co, are from rougher runs with fewer k-points, on the structure relaxed from parallel spins. With the two compared states relaxed and with the full k-points, the best other state of short period (spins opposed in 2/3 of the pairs at 6.68 Å) lies 19.9 meV per Co higher. An order that turns over less often, as with two layers up and two down, or unevenly, as with one spin in four, lies closer to parallel spins, at +9.2 meV per Co with the full k-points, but isn't counted as the best other state."]}}